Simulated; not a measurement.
{"formula": "La2Ga2Sn", "space_group": "P4/mbm", "property": "relaxed structure and formation energy", "method": {"name": "r²SCAN", "program": "dft", "known_error": "On alloys and other crystals with few anions or none in our tests, it missed measured formation enthalpies by 0.05 eV per atom and volumes by 1.5% on average. Its competing phases and elements may have used any of our builds. Put on one zero, their energies agreed within 0.13 meV per atom in nine of ten, but about one magnetic run in fifty ended in another state."}, "notes": ["A learned potential took the relaxation's first steps, and DFT finished it. No distortion of lower symmetry was looked for, except any that an order of spins or orbitals brings, so the crystal may be unstable against one.", "The values with spin–orbit coupling rest on a further run, with no atom moved. All the others leave it out.", "The hull is built from a list of measured and predicted phases of these elements, in the same method. Most of those were relaxed by a learned potential and then loosely by DFT, which in a few left the potential's cell as it was.", "The states at the Fermi level are averaged over about 0.1 eV.", "The formation energy is relative to double hcp La, α-Ga and grey Sn.", "Our list of phases has no other structure of this formula, so none was compared.", "r²SCAN puts grey tin, the reference for Sn, about 0.1 eV per atom too far below white tin, the metal (against the real difference in Mehl et al., arXiv:2010.07168). So a metal's formation energy can be about 0.1 eV too high for each Sn atom, as our fit to measured intermetallics also finds, with a wide scatter. That changes its energy above the hull only where elemental Sn is a competing phase."], "values": {"formation_energy_eV_per_atom": -0.76, "energy_above_hull_meV_per_atom": 99, "cohesive_energy_eV_per_atom": 4.12, "band_gap_eV": 0.0, "states_at_fermi_level_per_eV_per_atom": 0.39, "unenhanced_sommerfeld_coefficient_mJ_per_K2_per_mol_of_atoms": 0.92, "density_g_per_cm3": 6.74, "volume_Å3_per_atom": 26.4, "magnetic_order": "none", "formation_energy_with_spin_orbit_eV_per_atom": -0.761, "band_gap_with_spin_orbit_eV": 0.0, "states_at_fermi_level_with_spin_orbit_per_eV_per_atom": 0.39, "dimensions_of_bonding": 3, "is_polar": false, "nearest_neighbours_Å": {"Ga–Ga": 2.56, "Ga–Sn": 2.98, "La–Ga": 3.2}, "neighbours": {"La": "6 Ga (2 at 3.20 and 4 at 3.25 Å), 4 Sn at 3.63 Å and 5 La (1 at 3.69 and 4 at 3.91 Å)", "Ga": "1 Ga at 2.56 Å, 2 Sn at 2.98 Å and 6 La (2 at 3.20 and 4 at 3.25 Å)", "Sn": "4 Ga at 2.98 Å and 8 La at 3.63 Å [cuboctahedron]"}, "lowest_mixture_of_other_formulas": [{"formula": "LaGa2", "space_group": "P6/mmm", "share_of_atoms": 0.6, "formation_energy_eV_per_atom": -0.819, "structure_is_from": "the Materials Project"}, {"formula": "LaSn", "space_group": "Cmcm", "share_of_atoms": 0.4, "formation_energy_eV_per_atom": -0.919, "structure_is_from": "the Materials Project"}], "energy_above_that_mixture_meV_per_atom": 99}, "structure": {"cell": {"a": 7.487, "c": 4.709}, "sites": [["La", "4g", 0.1742, 0.6742, 0], ["Ga", "4h", 0.379, 0.879, 0.5], ["Sn", "2b", 0, 0, 0.5]], "relaxed_in": "r²SCAN", "before_relaxation": {"source": "a calculated one from the Alexandria database", "space_group": "P4/mbm", "cell": {"a": 7.538, "c": 4.674}, "sites": [["La", "4g", 0.1738, 0.6738, 0], ["Ga", "4h", 0.3778, 0.8778, 0.5], ["Sn", "2b", 0, 0, 0.5]]}}, "notes_on_the_results": {"notes": ["No lower state came from starting with parallel spins."]}, "run_times": {"relaxation_and_ground_state": ["The learned potential PET-MAD, first guess at the structure, which DFT may not use (10 atoms): 13 s on 4 vCPUs (AMD EPYC).", "r²SCAN single point, 5 runs (10 atoms): from 16 s (45 k-points, spin-polarised) to 30 s (128 k-points, spin-polarised, light settings) on 4 vCPUs (Intel Xeon), summing to 1.8 min.", "r²SCAN relaxation (10 atoms, 144 k-points, 5 steps): 10 s on 16 vCPUs (Intel Xeon).", "r²SCAN single point with band energies (10 atoms, 160 k-points, bands at 108 k-points): 17 s on 16 vCPUs (Intel Xeon).", "r²SCAN single point with density of states (10 atoms, 64 k-points, 512-point k-mesh for the density of states): 32 s on 4 vCPUs (Intel Xeon).", "r²SCAN+SOC single point with density of states (10 atoms, 64 k-points, 512-point k-mesh for the density of states): 26 s on 16 vCPUs (Intel Xeon).", "Together these used 24 vCPU-minutes."]}}